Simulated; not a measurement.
{"formula": "BiGaTeO6", "space_group": "P312", "property": "self-trapping of a carrier as a small polaron", "of": {"carrier": "hole"}, "method": {"name": "r²SCAN supercell at one k-point, searched from several distortions in PBEsol, with the carrier's self-interaction avoided by taking its energy from an orbital of the distorted, neutral cell and its forces from a run with a twentieth of it, and corrected for the cell's size", "program": "VASP 6.6.1, with our DFT code for the permittivities, and pydefect 0.10.1 for the correction", "known_error": "In 34 cases in oxides and halides, of which only three were free holes, it agreed with measurement on whether a carrier traps itself."}, "notes": ["A starting distortion around a single atom was calculated for O and Bi, and for no other element.", "The values leave out spin–orbit coupling.", "The remaining notes are on the crystal's structure and ground state.", "With spin–orbit coupling a gap in r²SCAN is usually too narrow, so it needn't be nearer the real one than the gap without."], "values": {"trapping_energy_eV": 0.0}, "structure": {"cell": {"a": 5.163, "c": 5.01}, "sites": [["Bi", "1a", 0, 0, 0], ["Ga", "1d", "1/3", "2/3", 0.5], ["Te", "1f", "2/3", "1/3", 0.5], ["O", "6l", 0.3741, 0.0073, 0.2854]], "relaxed_in": "r²SCAN", "starting_structure": "a calculated one from the Open Quantum Materials Database"}, "ground_state": {"method": "r²SCAN", "program": "our DFT code", "energy_above_hull_meV_per_atom": 0, "magnetic_order": "none"}, "notes_on_the_results": {"notes": ["The supercell has 72 atoms, and its images lie 10.0 Å apart. In that cell, at one mean-value k-point, away from Γ, VASP relaxed four starting distortions with PBEsol, and then with r²SCAN the two lowest that stayed localised and the likeliest that didn't. In r²SCAN, at that k-point, the undistorted cell's highest filled orbital is 79% on O and 17% on Bi, counting only what lies within spheres about the atoms.", "No self-trapped hole was found. Held on a single O (one with 1 Bi, 1 Ga and 1 Te neighbours), it costs 0.32 eV more than a free hole at the valence-band top, and is on the verge of spreading out. So the trapping energy is given as 0. A large polaron, wider than the cell, isn't ruled out.", "The remaining notes are on the crystal's structure and ground state.", "Without spin–orbit coupling, a wide gap in r²SCAN of an oxide of Bi is typically within about 10% of the measured edge of absorption."]}, "run_times": {"this_property": ["Our DFT code, r²SCAN single point (9 atoms, 96 k-points): 7 s on 4 vCPUs (AMD EPYC).", "Our DFT code, r²SCAN DFPT Γ-point phonons, permittivity and Born charges with their ground state (9 atoms, 96 k-points, further k-points of its own for the field's response): 17 s on 16 vCPUs (AMD EPYC).", "pydefect, finite-size charge corrections, 5 runs: 2 to 4 s each on 4 vCPUs, summing to 16 s."]}}